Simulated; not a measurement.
{"material": "P6₃/mmc Nb₂AlC(0001) on Cmcm TiSi₂(010)", "family": "joints between two conductors", "design": {"substrate": "TiSi2 Cmcm", "film": "Nb2AlC", "fit": 1}, "method": "One abrupt interface between two stoichiometric slabs in vacuum, at 0 K, with the film strained to the substrate. Indices are on the axes of each space group's standard setting. Each crystal was relaxed beforehand in r²SCAN+rVV10 in VASP. The learned potential PET-MAD ranked its faces and endings, and with D3 chose the arrangement, and but for magnetic metals and some other magnets set the film's thinning and inner displacements and each slab's far face, which DFT holds as they are. r²SCAN+rVV10 in our DFT code (PAW, 480 eV, dipole correction) relaxed up to 6 Å on each side of the interface, and the same atoms of each slab alone, for up to three pairs of endings. The values are those of the pair with the highest work of separation less the cost of its two cuts, which is the potential's less what the bare slabs gain in DFT.", "check_against_measurements": {"summary": "The works were compared with published values for 30 pairs. The 6 pairs of solid elements, whose values rest on estimated surface energies, were 0.27 J/m² off (root mean square), but the 24 of a metal on a carbide, nitride or boride, mostly measured as liquid drops and then raised by 28% (the median by which the solid metals' calculated surface energies exceed their liquids' measured surface tensions), were 1.3 J/m² too high on average, and their differences hardly beat predicting none (1.15 against 1.26 J/m²). The work functions of 41 faces, nearly all of elements, were 0.31 eV off, and 0.11 eV too low on average. Works between other compounds, and the distance, are unchecked. About a fifth of the library was added after this comparison: most of its magnets, ordered alloys and semimetals, every crystal of over 24 atoms, and those with Pr, Nd or a noble gas.", "properties": {"work of separation": {"bar": "missed, with an error in a change of 1.18 J/m², against a bar of 0.45 and 1.44 for predicting no change", "least_change_taken_as_resolved": "1.45 J/m²"}, "contact potential": {"bar": "missed, with an error in a change of 0.41 eV, against a bar of 0.30 and 0.82 for predicting no change", "least_change_taken_as_resolved": "0.45 eV"}}}, "warnings": ["Nothing tests how far the two crystals would react in time, or whether this interface could be grown. Other faces, endings or oxygen contents can give very different values."], "substrate": {"formula": "TiSi2", "space_group": "Cmcm", "lattice_lengths_A": [3.522, 13.501, 3.563], "face": "(010)", "cells_in_the_ending": 1, "outer_planes_before_relaxing": "Si₂, Ti at 2.0 Å, Si at 2.6 Å", "on_the_relaxed_bare_face": "each element's outermost atom lies at a depth of 0.0 Å for Si and 2.1 Å for Ti", "bare_work_function_eV": 5.29}, "film": {"formula": "Nb2AlC", "space_group": "P6_3/mmc", "lattice_lengths_A": [3.097, 3.097, 13.922], "face": "(0001)", "cells_in_the_ending": 1, "outer_planes_before_relaxing": "Nb, C at 1.3 Å, Nb at 2.5 Å", "on_the_relaxed_bare_face": "each element's outermost atom lies at a depth of 0.0 Å for Nb, 1.2 Å for C and 4.7 Å for Al", "note": "The lattice lengths are the unstrained crystal's, and the bare levels the strained film's.", "bare_work_function_eV": 4.81}, "fit": "15 cells of Nb₂AlC(0001) on 10 of TiSi₂(010), with [25-70] along [301], in 125.5 Å² and 240 atoms; the film is strained by +2.1% and −1.2% in the plane and −0.2% along its normal", "values": {"work_of_separation_J_per_m2": 4.7, "shortest_distance_across_A": 2.56, "contact_potential_eV": -0.48}, "standard_errors": {"work_of_separation_J_per_m2": 0.13, "contact_potential_eV": 0.53, "shortest_distance_across_A": 0.06}, "definitions": {"work_of_separation_J_per_m2": "The energy to part the interface into two relaxed slabs, with the film still strained.", "shortest_distance_across_A": "The shortest distance between an atom of the substrate and one of the film.", "contact_potential_eV": "The film's work function less the substrate's, on the bare faces that join.", "standard_errors": "Rough allowances for tied endings, a field in a slab, charge in r²SCAN's bands or a semimetal's gap on the k-mesh. They aren't statistical, and leave out the method's own error."}, "search": ["the learned potential PET-MAD, with D3's dispersion, relaxed 48 placings of 6 pairs of endings, and has a work of separation of 4.87 J/m² for this one", "TiSi₂ ends, before relaxing and in one cell of its face, in Si₂, Ti at 2.0 Å, Si at 2.6 Å", "Nb₂AlC ends, before relaxing and in one cell of its face, in Nb, C at 1.3 Å, Nb at 2.5 Å"], "other_endings": ["in the same DFT with TiSi₂ ending in Si, Ti at 0.6 Å, Si₂ at 2.6 Å, which ranks 0.14 J/m² behind: contact potential +0.58 eV and work of separation 4.45 J/m², with a bare work function of 4.24 eV for TiSi₂ and Nb–Si nearest across (its joined cell's furthest atom, of Si, moved 0.56 Å)", "in the same DFT with TiSi₂ ending in Ti, Si at 0.6 Å, Si at 2.2 Å, Ti at 2.8 Å, which ranks 0.45 J/m² behind: contact potential +0.79 eV and work of separation 4.26 J/m², with a bare work function of 4.03 eV for TiSi₂ and Nb–Si nearest across (its joined cell's furthest atom, of Si, moved 0.77 Å)", "another pair of endings ties with the first, in this ranking or in the potential's alone, so its values could have come first"], "bonding": "shortest distance across 2.56 Å (Nb–Si, the film's atom first); contacts within 1.17 times their covalent radii and 0.7 Å of both atoms' shortest: Nb–Si 38.2 per nm² at 2.56–3.21 Å", "structure": {"cell_A": [[-10.567, 3.563, 0.0], [-3.522, -10.69, 0.0], [0.0, 0.0, 38.4]], "symbols": "Ti Si Si Ti Si Si Ti Si Si Ti Si Si Ti Si Si Ti Si Si Ti Si Si Ti Si Si Ti Si Si Ti Si Si Ti Si Si Ti Si Si Ti Si Si Ti Si Si Ti Si Si Ti Si Si Ti Si Si Ti Si Si Ti Si Si Ti Si Si Ti Si Si Ti Si Si Ti Si Si Ti Si Si Ti Si Si Ti Si Si Ti Si Si Ti Si Si Ti Si Si Ti Si Si Ti Si Si Ti Si Si Ti Si Si Ti Si Si Ti Si Si Ti Si Si Ti Si Si Ti Si Si Ti Si Si Ti Si Si Al Nb C Nb Al Nb C Nb Al Nb C Nb Al Nb C Nb Al Nb C Nb Al Nb C Nb Al Nb C Nb Al Nb C Nb Al Nb C Nb Al Nb C Nb Al Nb C Nb Al Nb C Nb Al Nb C Nb Al Nb C Nb Al Nb C Nb Al Nb C Nb Al Nb C Nb Al Nb C Nb Al Nb C Nb Al Nb C Nb Al Nb C Nb Al Nb C Nb Al Nb C Nb Al Nb C Nb Al Nb C Nb Al Nb C Nb Al Nb C Nb Al Nb C Nb Al Nb C Nb Al Nb C Nb", "substrate_atoms": 120, "positions_from_the_learned_potential_A": [[-10.57, -6.24, 6.63], [-8.81, -4.45, 6.81], [-8.81, -6.24, 8.54], [-10.57, -4.46, 9.21], [-10.57, -6.24, 11.16], [-8.81, -4.45, 11.17], [-8.81, -6.24, 13.15], [-10.56, -4.47, 13.71], [-7.04, -6.24, 15.38], [-8.81, -4.48, 15.94], [-8.91, -6.39, 18.02], [-10.6, -4.64, 17.82], [-10.57, -2.67, 6.63], [-8.81, -0.89, 6.81], [-8.81, -2.67, 8.54], [-10.57, -0.89, 9.21], [-10.57, -2.67, 11.16], [-8.81, -0.89, 11.17], [-8.81, -2.67, 13.15], [-10.57, -0.9, 13.68], [-7.04, -2.67, 15.34], [-8.8, -0.9, 15.85], [-9.01, -2.73, 17.86], [-10.57, -0.9, 17.61], [-10.57, 0.89, 6.63], [-8.81, 2.67, 6.81], [-8.81, 0.89, 8.54], [-10.57, 2.67, 9.21], [-10.57, 0.89, 11.16], [-8.81, 2.67, 11.17], [-8.81, 0.89, 13.15], [-10.57, 2.68, 13.68], [-7.02, 0.88, 15.31], [-8.79, 2.66, 15.83], [-8.96, 0.88, 17.83], [-10.54, 2.69, 17.61], [-7.05, -6.24, 6.63], [-5.29, -4.45, 6.81], [-5.28, -6.24, 8.54], [-7.04, -4.46, 9.21], [-7.04, -6.24, 11.16], [-5.28, -4.45, 11.17], [-5.28, -6.24, 13.15], [-7.04, -4.46, 13.77], [-3.53, -6.21, 15.3], [-5.29, -4.41, 16.06], [-5.18, -6.09, 18.01], [-7.21, -4.36, 18.08], [-7.05, -2.67, 6.63], [-5.29, -0.89, 6.81], [-5.28, -2.67, 8.54], [-7.04, -0.89, 9.21], [-7.04, -2.67, 11.16], [-5.28, -0.89, 11.17], [-5.28, -2.67, 13.15], [-7.03, -0.9, 13.73], [-3.54, -2.66, 15.32], [-5.28, -0.9, 16.1], [-5.24, -2.62, 18.03], [-7.24, -0.91, 18.0], [-7.05, 0.89, 6.63], [-8.81, -8.02, 6.81], [-5.28, 0.89, 8.54], [-10.57, -8.02, 9.21], [-7.04, 0.89, 11.16], [-8.81, -8.02, 11.17], [-5.28, 0.89, 13.15], [-10.55, -8.03, 13.72], [-3.52, 0.88, 15.36], [-8.79, -8.07, 16.05], [-5.42, 0.84, 18.04], [-10.69, -8.12, 17.93], [-3.53, -6.24, 6.63], [-1.76, -4.45, 6.81], [-12.33, -2.67, 8.54], [-3.52, -4.46, 9.21], [-3.52, -6.24, 11.16], [-1.76, -4.45, 11.17], [-12.33, -2.67, 13.15], [-3.54, -4.44, 13.73], [-10.56, -2.68, 15.26], [-1.77, -4.44, 15.84], [-12.19, -2.67, 17.87], [-3.4, -4.33, 17.96], [-3.53, -2.67, 6.63], [-1.76, -0.89, 6.81], [-1.76, -2.67, 8.54], [-3.52, -0.89, 9.21], [-3.52, -2.67, 11.16], [-1.76, -0.89, 11.17], [-1.76, -2.67, 13.15], [-3.53, -0.88, 13.75], [-10.57, 0.89, 15.23], [-1.76, -0.89, 15.87], [-1.58, -2.65, 17.84], [-3.33, -0.89, 18.05], [-3.53, 0.89, 6.63], [-5.29, -8.02, 6.81], [-5.28, -9.8, 8.54], [-7.04, -8.02, 9.21], [-3.52, 0.89, 11.16], [-5.28, -8.02, 11.17], [-5.28, -9.8, 13.15], [-7.05, -8.02, 13.78], [-3.52, -9.79, 15.27], [-5.27, -8.0, 15.96], [-5.05, -9.74, 17.87], [-6.88, -8.14, 18.1], [-3.53, -9.8, 6.63], [-12.33, -4.45, 6.81], [-12.33, -6.24, 8.54], [-3.52, -8.02, 9.21], [-3.52, -9.8, 11.16], [-12.33, -4.45, 11.17], [-12.33, -6.24, 13.15], [-3.53, -8.01, 13.72], [-10.55, -6.26, 15.3], [-12.32, -4.45, 15.86], [-12.44, -6.23, 17.86], [-3.46, -7.81, 17.84], [-3.68, -4.07, 31.77], [-2.9, -5.67, 29.56], [-4.7, -5.59, 28.33], [-3.68, -4.09, 27.08], [-2.9, -5.69, 24.85], [-3.66, -4.12, 22.61], [-4.7, -5.62, 21.47], [-3.01, -5.81, 20.05], [-3.44, -0.98, 31.77], [-2.67, -2.58, 29.56], [-4.47, -2.51, 28.33], [-3.45, -1.01, 27.08], [-2.66, -2.6, 24.85], [-3.46, -1.03, 22.61], [-4.5, -2.52, 21.39], [-2.76, -2.63, 20.09], [-6.73, -8.58, 31.77], [-2.43, 0.51, 29.56], [-4.23, 0.58, 28.33], [-6.73, -8.61, 27.08], [-2.43, 0.49, 24.85], [-6.75, -8.62, 22.67], [-4.27, 0.59, 21.4], [-2.5, 0.51, 20.18], [-11.66, -2.17, 31.77], [-10.89, -3.77, 29.56], [-12.68, -3.69, 28.33], [-11.66, -2.19, 27.08], [-10.88, -3.79, 24.85], [-11.68, -2.19, 22.6], [-12.7, -3.74, 21.36], [-10.86, -3.64, 20.15], [-11.43, 0.92, 31.77], [-10.65, -0.68, 29.56], [-1.88, -4.17, 28.33], [-11.43, 0.89, 27.08], [-10.64, -0.7, 24.85], [-0.89, -2.68, 22.6], [-1.9, -4.21, 21.31], [-10.64, -0.63, 20.14], [-4.15, -10.25, 31.77], [-10.42, 2.41, 29.56], [-1.65, -1.08, 28.33], [-4.15, -10.27, 27.08], [-10.41, 2.39, 24.85], [-4.16, -10.31, 22.62], [-1.66, -1.11, 21.34], [-10.41, 2.35, 20.13], [-3.91, -7.16, 31.77], [-3.14, -8.76, 29.56], [-4.94, -8.68, 28.33], [-3.92, -7.18, 27.08], [-3.13, -8.78, 24.85], [-3.89, -7.22, 22.64], [-4.94, -8.72, 21.44], [-3.18, -8.88, 20.15], [-9.08, -3.83, 31.77], [-8.3, -5.43, 29.56], [-10.1, -5.36, 28.33], [-9.08, -3.86, 27.08], [-8.3, -5.45, 24.85], [-9.09, -3.81, 22.66], [-10.1, -5.28, 21.42], [-8.27, -5.39, 20.29], [-8.84, -0.74, 31.77], [-8.07, -2.34, 29.56], [-9.87, -2.27, 28.33], [-8.85, -0.77, 27.08], [-8.06, -2.37, 24.85], [-8.83, -0.74, 22.61], [-9.82, -2.21, 21.38], [-7.98, -2.35, 20.16], [-8.61, 2.34, 31.77], [-7.83, 0.74, 29.56], [-9.63, 0.82, 28.33], [-8.61, 2.32, 27.08], [-7.83, 0.72, 24.85], [-8.6, 2.33, 22.6], [-9.6, 0.83, 21.37], [-7.71, 0.81, 20.06], [-11.9, -5.26, 31.77], [-11.12, -6.86, 29.56], [-12.92, -6.78, 28.33], [-11.9, -5.28, 27.08], [-11.11, -6.88, 24.85], [-11.9, -5.28, 22.61], [-12.91, -6.82, 21.38], [-11.05, -6.7, 20.06], [-6.26, -2.41, 31.77], [-5.49, -4.01, 29.56], [-7.28, -3.93, 28.33], [-6.26, -2.43, 27.08], [-5.48, -4.03, 24.85], [-6.24, -2.41, 22.64], [-7.25, -3.9, 21.49], [-5.5, -4.07, 20.16], [-6.03, 0.68, 31.77], [-5.25, -0.92, 29.56], [-7.05, -0.84, 28.33], [-6.03, 0.66, 27.08], [-5.24, -0.94, 24.85], [-6.03, 0.67, 22.62], [-7.03, -0.81, 21.41], [-5.26, -0.92, 20.07], [-9.31, -6.92, 31.77], [-8.54, -8.52, 29.56], [-6.81, 2.24, 28.33], [-9.32, -6.95, 27.08], [-8.53, -8.54, 24.85], [-9.34, -6.92, 22.66], [-10.33, -8.38, 21.4], [-8.53, -8.44, 20.18], [-6.5, -5.49, 31.77], [-5.72, -7.09, 29.56], [-7.52, -7.02, 28.33], [-6.5, -5.52, 27.08], [-5.71, -7.12, 24.85], [-6.49, -5.51, 22.68], [-7.53, -6.99, 21.49], [-5.76, -7.12, 20.29]], "relaxed_positions_A": [[-10.57, -6.24, 6.63], [-8.81, -4.45, 6.81], [-8.81, -6.24, 8.54], [-10.57, -4.46, 9.21], [-10.57, -6.24, 11.16], [-8.81, -4.45, 11.17], [-8.81, -6.24, 13.15], [-10.57, -4.47, 13.71], [-7.05, -6.24, 15.38], [-8.82, -4.47, 15.93], [-8.9, -6.37, 18.03], [-10.62, -4.62, 17.83], [-10.57, -2.67, 6.63], [-8.81, -0.89, 6.81], [-8.81, -2.67, 8.54], [-10.57, -0.89, 9.21], [-10.57, -2.67, 11.16], [-8.81, -0.89, 11.17], [-8.81, -2.67, 13.15], [-10.57, -0.9, 13.67], [-7.05, -2.67, 15.36], [-8.81, -0.89, 15.84], [-9.01, -2.74, 17.89], [-10.58, -0.92, 17.64], [-10.57, 0.89, 6.63], [-8.81, 2.67, 6.81], [-8.81, 0.89, 8.54], [-10.57, 2.67, 9.21], [-10.57, 0.89, 11.16], [-8.81, 2.67, 11.17], [-8.81, 0.89, 13.15], [-10.57, 2.68, 13.67], [-7.03, 0.88, 15.33], [-8.8, 2.66, 15.83], [-9.0, 0.88, 17.88], [-10.56, 2.7, 17.64], [-7.05, -6.24, 6.63], [-5.29, -4.45, 6.81], [-5.28, -6.24, 8.54], [-7.04, -4.46, 9.21], [-7.04, -6.24, 11.16], [-5.28, -4.45, 11.17], [-5.28, -6.24, 13.15], [-7.04, -4.46, 13.78], [-3.54, -6.22, 15.31], [-5.31, -4.43, 16.07], [-5.19, -6.13, 18.02], [-7.19, -4.43, 18.09], [-7.05, -2.67, 6.63], [-5.29, -0.89, 6.81], [-5.28, -2.67, 8.54], [-7.04, -0.89, 9.21], [-7.04, -2.67, 11.16], [-5.28, -0.89, 11.17], [-5.28, -2.67, 13.15], [-7.03, -0.9, 13.75], [-3.53, -2.67, 15.34], [-5.29, -0.89, 16.1], [-5.25, -2.62, 18.05], [-7.24, -0.91, 18.01], [-7.05, 0.89, 6.63], [-8.81, -8.02, 6.81], [-5.28, 0.89, 8.54], [-10.57, -8.02, 9.21], [-7.04, 0.89, 11.16], [-8.81, -8.02, 11.17], [-5.28, 0.89, 13.15], [-10.55, -8.03, 13.72], [-3.52, 0.88, 15.37], [-8.79, -8.04, 16.06], [-5.41, 0.84, 18.08], [-10.71, -8.11, 17.93], [-3.53, -6.24, 6.63], [-1.76, -4.45, 6.81], [-12.33, -2.67, 8.54], [-3.52, -4.46, 9.21], [-3.52, -6.24, 11.16], [-1.76, -4.45, 11.17], [-12.33, -2.67, 13.15], [-3.54, -4.44, 13.73], [-10.57, -2.68, 15.26], [-1.76, -4.45, 15.83], [-12.19, -2.68, 17.91], [-3.39, -4.35, 17.96], [-3.53, -2.67, 6.63], [-1.76, -0.89, 6.81], [-1.76, -2.67, 8.54], [-3.52, -0.89, 9.21], [-3.52, -2.67, 11.16], [-1.76, -0.89, 11.17], [-1.76, -2.67, 13.15], [-3.53, -0.89, 13.75], [-10.57, 0.89, 15.24], [-1.76, -0.89, 15.84], [-1.57, -2.67, 17.86], [-3.32, -0.89, 18.05], [-3.53, 0.89, 6.63], [-5.29, -8.02, 6.81], [-5.28, -9.8, 8.54], [-7.04, -8.02, 9.21], [-3.52, 0.89, 11.16], [-5.28, -8.02, 11.17], [-5.28, -9.8, 13.15], [-7.05, -8.02, 13.78], [-3.52, -9.79, 15.26], [-5.27, -8.0, 15.94], [-5.08, -9.74, 17.88], [-6.89, -8.08, 18.12], [-3.53, -9.8, 6.63], [-12.33, -4.45, 6.81], [-12.33, -6.24, 8.54], [-3.52, -8.02, 9.21], [-3.52, -9.8, 11.16], [-12.33, -4.45, 11.17], [-12.33, -6.24, 13.15], [-3.53, -8.01, 13.71], [-10.55, -6.25, 15.31], [-12.33, -4.46, 15.86], [-12.45, -6.24, 17.92], [-3.46, -7.85, 17.84], [-3.68, -4.07, 31.84], [-2.9, -5.67, 29.63], [-4.7, -5.6, 28.4], [-3.68, -4.1, 27.15], [-2.89, -5.69, 24.92], [-3.66, -4.1, 22.66], [-4.72, -5.61, 21.51], [-3.0, -5.8, 20.11], [-3.44, -0.98, 31.84], [-2.67, -2.58, 29.63], [-4.46, -2.51, 28.4], [-3.44, -1.01, 27.15], [-2.66, -2.61, 24.92], [-3.45, -1.03, 22.66], [-4.5, -2.52, 21.45], [-2.76, -2.63, 20.13], [-6.73, -8.59, 31.84], [-2.43, 0.5, 29.63], [-4.23, 0.58, 28.4], [-6.73, -8.61, 27.15], [-2.42, 0.48, 24.92], [-6.75, -8.63, 22.73], [-4.27, 0.6, 21.46], [-2.51, 0.51, 20.22], [-11.66, -2.17, 31.84], [-10.88, -3.77, 29.63], [-12.68, -3.7, 28.4], [-11.66, -2.2, 27.15], [-10.88, -3.79, 24.92], [-11.68, -2.18, 22.66], [-12.69, -3.73, 21.42], [-10.85, -3.66, 20.22], [-11.42, 0.92, 31.84], [-10.65, -0.68, 29.63], [-1.88, -4.17, 28.4], [-11.43, 0.89, 27.15], [-10.64, -0.71, 24.92], [-0.88, -2.67, 22.66], [-1.89, -4.2, 21.36], [-10.63, -0.63, 20.2], [-4.14, -10.25, 31.84], [-10.41, 2.4, 29.63], [-1.65, -1.08, 28.4], [-4.15, -10.28, 27.15], [-10.41, 2.38, 24.92], [-4.16, -10.29, 22.68], [-1.66, -1.1, 21.38], [-10.41, 2.39, 20.2], [-3.91, -7.16, 31.84], [-3.13, -8.76, 29.63], [-4.93, -8.69, 28.4], [-3.91, -7.19, 27.15], [-3.13, -8.78, 24.92], [-3.89, -7.2, 22.7], [-4.95, -8.7, 21.48], [-3.16, -8.84, 20.22], [-9.08, -3.84, 31.84], [-8.3, -5.44, 29.63], [-10.1, -5.36, 28.4], [-9.08, -3.86, 27.15], [-8.29, -5.46, 24.92], [-9.09, -3.8, 22.71], [-10.08, -5.29, 21.47], [-8.25, -5.4, 20.35], [-8.84, -0.75, 31.84], [-8.07, -2.35, 29.63], [-9.86, -2.27, 28.4], [-8.84, -0.77, 27.15], [-8.06, -2.37, 24.92], [-8.83, -0.73, 22.66], [-9.82, -2.21, 21.43], [-7.98, -2.34, 20.21], [-8.61, 2.34, 31.84], [-7.83, 0.74, 29.63], [-9.63, 0.82, 28.4], [-8.61, 2.32, 27.15], [-7.82, 0.72, 24.92], [-8.6, 2.32, 22.65], [-9.61, 0.84, 21.41], [-7.73, 0.81, 20.11], [-11.89, -5.26, 31.84], [-11.12, -6.86, 29.63], [-12.92, -6.79, 28.4], [-11.9, -5.29, 27.15], [-11.11, -6.88, 24.92], [-11.9, -5.28, 22.67], [-12.91, -6.8, 21.43], [-11.05, -6.72, 20.12], [-6.26, -2.41, 31.84], [-5.48, -4.01, 29.63], [-7.28, -3.94, 28.4], [-6.26, -2.44, 27.15], [-5.48, -4.03, 24.92], [-6.24, -2.41, 22.72], [-7.25, -3.9, 21.55], [-5.51, -4.06, 20.25], [-6.02, 0.68, 31.84], [-5.25, -0.92, 29.63], [-7.05, -0.85, 28.4], [-6.03, 0.65, 27.15], [-5.24, -0.94, 24.92], [-6.03, 0.68, 22.7], [-7.03, -0.81, 21.46], [-5.27, -0.93, 20.18], [-9.31, -6.92, 31.84], [-8.54, -8.52, 29.63], [-6.81, 2.24, 28.4], [-9.31, -6.95, 27.15], [-8.53, -8.55, 24.92], [-9.35, -6.92, 22.72], [-10.33, -8.39, 21.45], [-8.53, -8.46, 20.27], [-6.49, -5.5, 31.84], [-5.72, -7.1, 29.63], [-7.52, -7.02, 28.4], [-6.5, -5.52, 27.15], [-5.71, -7.12, 24.92], [-6.49, -5.51, 22.77], [-7.52, -6.99, 21.57], [-5.77, -7.11, 20.35]], "largest_force_eV_per_A": 0.029}, "run_times": ["structure search with the learned potential PET-MAD and D3 (240 atoms): 592 s on 16 vCPUs (AMD EPYC).", "r²SCAN+rVV10 relaxation of a slab in our DFT code, 7 runs (120 to 240 atoms): 130 to 656 s each on 16 vCPUs (AMD EPYC).", "r²SCAN+rVV10 single point of a slab in our DFT code, 3 runs (240 atoms): 269 to 469 s each on 60 vCPUs (AMD EPYC, Intel Xeon).", "r²SCAN+rVV10 single point of a slab in our DFT code, 4 runs (120 atoms): 150 to 193 s each on 16 vCPUs (AMD EPYC)."]}